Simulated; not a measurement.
{"formula": "Ca3LaZn8", "space_group": "R3m", "property": "relaxed structure and formation energy", "method": {"name": "r²SCAN", "program": "dft", "known_error": "On alloys and other crystals with few anions or none in our tests, it missed measured formation enthalpies by 0.05 eV per atom and volumes by 1.5% on average. Its competing phases and elements may have used any of our builds. Put on one zero, their energies agreed within 0.13 meV per atom in nine of ten, but about one magnetic run in fifty ended in another state."}, "notes": ["A learned potential took the relaxation's first steps, and DFT finished it. No distortion of lower symmetry was looked for, except any that an order of spins or orbitals brings, so the crystal may be unstable against one.", "The hull is built from a list of measured and predicted phases of these elements, in the same method. Most of those were relaxed by a learned potential and then loosely by DFT, which in a few left the potential's cell as it was.", "The states at the Fermi level are averaged over about 0.1 eV.", "A label such as Ca1 counts that element's sites, in the structure's order.", "The formation energy is relative to fcc Ca, double hcp La and hcp Zn.", "Our list of phases has no other structure of this formula, so none was compared."], "structure": {"cell": {"a": 5.53, "c": 27.198}, "sites": [["Ca", "3a", 0, 0, 0], ["Ca", "3a", 0, 0, 0.1245], ["Ca", "3a", 0, 0, 0.4976], ["La", "3a", 0, 0, 0.6223], ["Zn", "3a", 0, 0, 0.3119], ["Zn", "3a", 0, 0, 0.8099], ["Zn", "9b", 0.1661, 0.8339, 0.3953], ["Zn", "9b", 0.1679, 0.8321, 0.8935]], "relaxed_in": "r²SCAN", "before_relaxation": {"source": "a calculated one from the Alexandria database", "space_group": "R3m", "cell": {"a": 5.591, "c": 27.458}, "sites": [["Ca", "3a", 0, 0, 0], ["Ca", "3a", 0, 0, 0.1248], ["Ca", "3a", 0, 0, 0.4983], ["La", "3a", 0, 0, 0.6235], ["Zn", "3a", 0, 0, 0.3119], ["Zn", "3a", 0, 0, 0.811], ["Zn", "9b", 0.1665, 0.8335, 0.3955], ["Zn", "9b", 0.1676, 0.8324, 0.8944]]}}, "values": {"formation_energy_eV_per_atom": -0.291, "energy_above_hull_meV_per_atom": 48, "cohesive_energy_eV_per_atom": 2.12, "band_gap_eV": 0.0, "states_at_fermi_level_per_eV_per_atom": 0.49, "unenhanced_sommerfeld_coefficient_mJ_per_K2_per_mol_of_atoms": 1.15, "density_g_per_cm3": 5.41, "volume_Å3_per_atom": 20.01, "magnetic_order": "none", "dimensions_of_bonding": 3, "is_polar": true, "nearest_neighbours_Å": {"Zn–Zn": 2.73, "Ca–Zn": 3.2, "La–Zn": 3.24}, "neighbours": {"Ca1": "12 Zn (6 at 3.24, 3 at 3.25 and 3 at 3.31 Å), 1 Ca at 3.39 Å and 3 La at 3.41 Å", "Ca2": "12 Zn (3 at 3.20, 3 at 3.23 and 6 at 3.25 Å) and 4 Ca (3 at 3.37 and 1 at 3.39 Å)", "Ca3": "12 Zn (3 at 3.21, 3 at 3.24 and 6 at 3.25 Å), 3 Ca at 3.37 Å and 1 La at 3.39 Å", "La": "12 Zn (6 at 3.24, 3 at 3.25 and 3 at 3.30 Å) and 4 Ca (1 at 3.39 and 3 at 3.41 Å)", "Zn1": "6 Zn (3 at 2.77 and 3 at 2.80 Å), 3 Ca at 3.25 Å and 3 La at 3.25 Å [icosahedron]", "Zn2": "6 Zn (3 at 2.73 and 3 at 2.79 Å) and 6 Ca (3 at 3.23 and 3 at 3.24 Å) [icosahedron]", "Zn3": "6 Zn (1 at 2.73, 2 at 2.76 and 3 at 2.77 Å), 5 Ca (1 at 3.21, 2 at 3.24 and 2 at 3.25 Å) and 1 La at 3.30 Å [icosahedron]", "Zn4": "6 Zn (2 at 2.74, 3 at 2.79 and 1 at 2.80 Å), 4 Ca (1 at 3.20, 2 at 3.25 and 1 at 3.31 Å) and 2 La at 3.24 Å [icosahedron]"}, "lowest_mixture_of_other_formulas": [{"formula": "CaZn2", "space_group": "Imma", "share_of_atoms": 0.5, "formation_energy_eV_per_atom": -0.318, "structure_is_from": "the Materials Project"}, {"formula": "CaLaZn4", "space_group": "Imm2", "share_of_atoms": 0.5, "formation_energy_eV_per_atom": -0.359, "structure_is_from": "OQMD"}], "energy_above_that_mixture_meV_per_atom": 48}, "notes_on_the_results": {"notes": ["No lower state came from starting with parallel spins."]}, "run_times": {"relaxation_and_ground_state": ["The learned potential PET-MAD, first guess at the structure, which DFT may not use (12 atoms): 10 s on 4 vCPUs (AMD EPYC).", "r²SCAN single point, 5 runs (12 atoms): from 19 s (32 k-points, spin-polarised) to 22 s (196 k-points, spin-polarised, light settings) on 4 vCPUs, summing to 1.7 min.", "r²SCAN relaxation, 2 runs (12 atoms): 13 s (196 k-points, 5 steps) and 15 s (392 k-points, 4 steps) on 16 vCPUs (Intel Xeon).", "r²SCAN single point with band energies (12 atoms, 196 k-points, bands at 98 k-points): 26 s on 16 vCPUs (Intel Xeon).", "Together these used 22 vCPU-minutes."]}}